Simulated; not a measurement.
{"fragment": "HI", "formula": "HI", "covered_by": "Cl*, 6 in the cell, or 5.9 a nm²", "face": "Ru(0001)", "about": "Part of a network of reactions for the thermal atomic layer deposition of Ru on itself. The slab was cut from the crystal at rev-vdW-DF2's lattice (a = 2.711, c = 4.276 Å), and is 6.4 Å thick, with its lowest 50% of atoms held. In rev-vdW-DF2's tests of this slab with Cl, CO and an adatom, a finer k-mesh than the energies' moved an energy of adsorption by up to 0.01 eV (0.5%), a wider cell (where the site was the same) by 0.01 eV (0.6%), and more held layers by 0.07 eV (3.3%), where the percentages are of those energies' mean size.", "method": "Plane-wave PAW DFT in our DFT code. rev-vdW-DF2 made the structures and vibrations, from starts that learned potentials proposed, and r²SCAN+rVV10, optB88-vdW and RPBE are single points on those structures. optB88-vdW is close kin to rev-vdW-DF2, so their agreement shows little. RPBE has no dispersion, so it binds large fragments too weakly, to the slab and to each other. A star marks what is adsorbed. Energies are electronic, with no zero-point energy unless they say so. PET-MAD ran with D3 dispersion. The slab is Ru64, with its lowest 32 atoms held, in a cell of 1.02 nm² by 22.5 Å, with a dipole correction. Its k-mesh is 2×2 shifted for structures and 3×3 shifted for energies, which are extrapolated from a Gaussian smearing of 0.2 eV. Each energy had a search for lower electronic states. rev-vdW-DF2's also tested for a magnet, and the other methods have spin only where it found one. In a bond or a structure the slab's atoms are marked (s) and the layer's (l), and z is from the slab's highest atom under the layer alone. Atoms count as bonded within 1.22 times the sum of their covalent radii plus 0.1 Å, and hollows of different stacking aren't told apart. Wavenumbers are with the slab held still, so by the reduced mass the stretch of a bond to one of its atoms is too low, by up to about half where that atom is much the lighter. The layer is held still too, so the stretch of a heavy atom's bond to one of its light atoms can be several times too low. The layer's copies are spectators, and whatever the equation names is added to them. Every structure has that same count, which stay whole on the slab but are arranged anew, and its energy is taken against the layer alone, as its own search arranged it, which needn't be the lowest way. What is added can squeeze the spectators into the rest of a small cell, which can cost more than on a wide face at this coverage. Only a metal atom that is added, bare or in a complex, may bond to spectators, and not if one of its ligands is their like. Any other bond to one counts as another species, and so as another step. Whether such a layer would form, or last at a process's temperature, isn't tested here.", "the_layer_alone_in_rev-vdW-DF2": {"copies_by_their_bonds": {"Cl to 3 Ru": 4, "Cl to 2 Ru": 2}}, "known_errors": ["Against 9 binding energies of H, O and small molecules on Ru, Rh and Ir, derived from measurements, the mean absolute error was 0.33 eV (29% of the mean size) in rev-vdW-DF2, 0.49 (43%) in r²SCAN+rVV10, 0.33 (29%) in optB88-vdW and 0.29 (25%) in RPBE. In rev-vdW-DF2, all of them were too strong. RPBE's error is mostly that of NH₃ and two alkanes, which it binds too weakly or not at all. In rev-vdW-DF2, 7 differences between them of over 0.2 eV (0.61 on average) were 25% off, and 100% had the right sign. So rev-vdW-DF2 missed our pass mark (0.2 eV and 25%, with differences under 50% off and 85% right in sign). Trends between faces are barely tested. No measured case had a halogen, a precursor or a large ligand, or was on Mo or a compound.", "That check is of clean faces. Among spectators only two values were checked, water's binding among O on Ru and CO's barrier to burning among O on Rh (with 0.44 of a layer, against the measured 0.5), and the mean absolute error was 0.18 eV (20% of the mean size) in rev-vdW-DF2, 0.33 (37%) in r²SCAN+rVV10, 0.18 (21%) in optB88-vdW and 0.27 (30%) in RPBE. These are too few for a pass.", "A lower arrangement may exist. A fragment that is no step's reactant has seldom had such a start.", "Of 161 random states and tops on covered faces, a search twice as long from another seed found one lower by over 0.1 eV for 29 (18%), by 1.12 eV at most, and only a higher one for 25. It found one for 1 of the 2 that had none.", "In 14 random cases with no spin in the narrower cells, VASP's r²SCAN+rVV10 gave the saddles' heights over their two ends within 0.008 eV of this program's on average (1.0% of their mean size), and 0.04 eV at worst."], "search": "The learned potential PET-MAD relaxed 72 starts, and then 32 changes to the lowest. Some were set aside, as it broke up (17 starts); it bonded to a spectator (5 starts). Another learned potential relaxed the lowest again. DFT relaxed 4 of the proposed structures.", "reaction": "HI(g) → HI*", "its_energy_eV": {"covered": {"rev-vdW-DF2": -0.86, "r²SCAN+rVV10": -0.98, "optB88-vdW": -0.92, "RPBE": -0.12, "range": "0.86 eV, 119% of their mean size (0.12 eV without RPBE)", "signs": "agree"}}, "in_rev-vdW-DF2": {"bonded": "I to 1 Ru", "bonds_to_the_slab_Å": {"I1–Ru(s)": [2.71]}, "own_bonds_Å": {"I1–H2": 1.67}, "bader_charge_e": 0.19, "bader_charges_e": {"I1": 0.17, "H2": 0.01}, "work_function_eV": {"the_layer_alone": 5.26, "with_it": 4.9}, "wavenumbers_cm-1": "40 51 99 254 458 1863", "to_the_nearest_spectators_Å": ["H2–Cl(l) 2.27", "I1–Cl(l) 3.83", "I1–Cl(l) 3.89"], "structure_Å": "I1 0.00 0.00 2.74; H2 1.34 0.97 2.99; Ru(s) 0.01 0.03 0.03; Cl(l) 2.72 2.53 2.08; Cl(l) -3.59 1.12 2.05; Cl(l) 0.96 -3.70 2.02"}, "notes": ["So that value says nothing of the layer's effect, and isn't given."], "run_times": ["a search for a fragment's layers with the learned potential PET-MAD (77 atoms): 969 s on 16 vCPUs (AMD EPYC).", "anneals by molecular dynamics, and relaxations with a learned potential, and not DFT (70 atoms): 92 s on one shared H100.", "relaxations with a learned potential, and not DFT, 2 runs (70 to 72 atoms): 1 s each on one shared H100.", "rev-vdW-DF2 relaxation of a slab in our DFT code, 8 runs (70 to 72 atoms): 33 to 450 s each on 16 vCPUs (AMD EPYC, Intel Xeon).", "rev-vdW-DF2 single point on a slab in our DFT code, with a search for lower electronic states, 3 runs (70 to 72 atoms): 41 to 370 s each on 16 vCPUs (AMD EPYC, Intel Xeon).", "a search for a fragment's poses with the learned potential PET-MAD (66 atoms): 152 s on 16 vCPUs (AMD EPYC).", "a search for a fragment's poses among spectators with the learned potential PET-MAD (72 atoms): 334 s on 16 vCPUs (Intel Xeon).", "r²SCAN+rVV10 single point on a slab in our DFT code, with a search for lower electronic states, 2 runs (70 to 72 atoms): 159 to 386 s each on 16 vCPUs (Intel Xeon).", "optB88-vdW single point on a slab in our DFT code, with a search for lower electronic states, 2 runs (70 to 72 atoms): 43 to 55 s each on 16 vCPUs (AMD EPYC).", "RPBE single point on a slab in our DFT code, with a search for lower electronic states, 2 runs (70 to 72 atoms): 26 to 100 s each on 16 vCPUs (AMD EPYC, Intel Xeon).", "rev-vdW-DF2 force constants of an adsorbate by finite differences in our DFT code (72 atoms): 111 s on 16 vCPUs (AMD EPYC)."]}